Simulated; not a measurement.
{"formula": "Al3BC3", "space_group": "P6_3cm", "property": "band gap under pressure", "method": {"name": "r²SCAN, from cells of slightly less and more volume with the shape and atoms relaxed, at 0 K", "program": "dft", "known_error": "In our tests of r²SCAN on nine mostly stiff crystals without moments, the gap's dE/d ln V was on average 1.0 eV from the measured one and its dE/dP 7 meV per GPa, though a soft crystal's error per GPa can be many times that."}, "notes": ["The remaining notes are on the crystal's structure and ground state.", "The gap in r²SCAN is typically 20 to 30% too narrow, by our tests."], "caution": "Some of these results are doubtful; see the notes after them.", "structure": {"cell": {"a": 5.901, "c": 15.854}, "sites": [["Al", "2a", 0, 0, 0], ["Al", "4b", "1/3", "2/3", 0.0288], ["Al", "6c", 0.3201, 0, 0.1442], ["Al", "6c", 0.3474, 0, 0.8894], ["B", "2a", 0, 0, 0.2767], ["B", "4b", "1/3", "2/3", 0.2608], ["C", "2a", 0, 0, 0.186], ["C", "2a", 0, 0, 0.3665], ["C", "4b", "1/3", "2/3", 0.1702], ["C", "4b", "1/3", "2/3", 0.3512], ["C", "6c", 0.3331, 0, 0.0169]], "relaxed_in": "r²SCAN", "starting_structure": "a calculated one from the Alexandria database"}, "values": {"gap_slope_with_pressure_meV_per_GPa": 2.5, "gap_slope_with_log_volume_eV": -0.4, "least_direct_gap_slope_with_log_volume_eV": -0.53, "hydrostatic_bulk_modulus_GPa": 159}, "measured": ["Measured on Al3BC3 (phase not stated): bulk modulus 123 GPa (ceramic)."], "ground_state": {"method": "r²SCAN", "program": "dft", "energy_above_hull_meV_per_atom": 0, "band_gap_eV": 2.09, "magnetic_order": "none"}, "notes_on_the_results": {"notes": ["With 2% less and more volume (steps of 0.02 in ln V), and the shape and atoms relaxed, the pressure changes by +3.30 and −3.06 GPa, which is a bulk modulus of 159 GPa. Each 1% of volume changes a by 0.35% and c by 0.31%.", "The r²SCAN gap changes by +7 meV when squeezed and by −9 meV when stretched, so dE/d ln V is −0.40 eV and dE/dP is 2.5 meV per GPa.", "The least direct gap changes by +10 meV when squeezed and by −11 meV when stretched, so its dE/d ln V is −0.53 eV and its dE/dP is 3.3 meV per GPa.", "A slope of under 1 eV in the volume is within the method's error, so even its sign is unsure."]}, "run_times": {"this_property": ["r²SCAN relaxation in a fixed cell, 5 runs (42 atoms, 147 k-points): from 19 s (2 steps) to 43 s (4 steps) on 16 vCPUs (AMD EPYC), summing to 2.3 min.", "r²SCAN single point with band energies, 3 runs (42 atoms, 32 k-points, bands at 22 k-points): 13 s each on 16 vCPUs (AMD EPYC), summing to 39 s.", "Together these used 48 vCPU-minutes."]}}